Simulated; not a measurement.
{"material": "amorphous Hf₀.₉Ti₀.₁O₂ on monolayer MoS₂", "family": "amorphous insulators on monolayer channels", "design": {"channel": "MoS2", "host": "Hf", "guest": "Ti", "share": 0.1, "nitrogen": 0}, "what": "one periodic stack of amorphous Hf₀.₉Ti₀.₁O₂ and monolayer MoS₂, with two interfaces", "formula": "Hf33Mo12Ti4H8O78S24", "method": "A stack is periodic, with one perfect trigonal prismatic sheet of 12 formula units between the two faces of a film of the insulator. The film was melted and quenched alone by the learned potential PET-MAD, with every mass set to 25 u, and four hydrogens on each face, which extra anions balance (two H₂O in an oxide). Restraints kept it within 21 Å, the anions apart, and each hydrogen on an anion near its face. That potential, with D3's dispersion, laid the sheet on the film and set the stack's height. Then r²SCAN+rVV10 relaxed its atoms for up to about eight steps at Γ, and r²SCAN at one other k-point lined up the sheet and the film's middle by the potentials at their atoms. The insulator's edges are medians over 6 cells of the glass alone, which PET-MAD quenched and r²SCAN relaxed. They are from PBE0 with 1/ε∞ of exact exchange, in one snapshot of PET-MAD's zero-point and 300 K vibrations. The sheet is cut from the 2H crystal, as r²SCAN+rVV10 relaxes that. Its edges are the free sheet's in HSE06, each moved as spin–orbit coupling moves r²SCAN's. The code is our DFT code, but for the crystal, the spin–orbit shifts and the glass's ε∞, which are VASP's.", "check_against_measurements": {"summary": "This method failed its check, against 20 barriers for holes by photoemission on MoS₂ and WS₂ of one or more layers. A change of insulator was 1.31 eV off (root mean square), where 0.5 was allowed and predicting no change gives 1.28. The values were 1.0 eV off, and the worst, one each of TiO₂ and ZnO, 2.5 eV. Three changes of channel on silica were 0.95 eV off, against 0.57. Six conduction edges by internal photoemission were from 0.4 eV too low to 1.4 eV too high. These figures are from before hydrogen was tethered to the anions in the melt. The channel's gap, which the barrier for electrons subtracts, is unchecked, as are the density, the permittivity and the bonds.", "properties": {}}, "caveats": ["The barriers rest on the dipoles of the film's faces, which the potential and the assumed amount of hydrogen set, and the standard errors leave that out. The potential feels no long-range field, and nothing keeps a film unpolarised. So a stack's barriers are for the film's middle, between faces whose own can differ by 2 eV. An insulator that is grown on a sheet may meet it quite differently, and its screening of the sheet's gap isn't included.", "A stack has a gap if r²SCAN gives it over 0.3 eV at its one k-point. The others are averaged in, and the mean is unsound if they are the majority.", "By our own rule, a cell is partly crystallised if its cations' strongest Bragg peak is over half a perfect crystal's. Glassy ones have 0.15 to 0.4 of it, and some lie between.", "The hybrid's gaps of these glasses can miss those of real films by about 2 eV either way. Silica's is 9.9 eV against a measured 8.9 (Afanas'ev and Stesmans, 2000).", "The quick quench leaves defects in some films, such as molecules of water, or silicon with under four anions."], "against_photoemission": "This very pair wasn't compared. In the check's HfO₂ on multilayer MoS₂, the barrier for holes is 0.19 eV above the median of 2 series of measurements (whose values span 0.2 eV). This design may miss by another amount.", "this_stack": {"electron_barrier_ev": 1.553, "hole_barrier_ev": 2.185, "r2scan_gap_at_one_k_point_ev": 1.983}, "mean_of_all_stacks": {"electron_barrier_ev": 1.972, "hole_barrier_ev": 1.765, "percent_with_a_gap": 100.0}, "partly_crystallised": false, "strongest_bragg_peak_of_the_cations": 0.365, "closest_pair_across_without_hydrogen": {"atoms": "S–O", "angstrom": 2.97}, "hydrogens_on_no_anion": 0, "oxygens_with_two_or_more_hydrogens": 0, "quench_ps": 13.8, "structure_from_learned_potential": {"lattice_angstrom": [[11.0, 0.0, 0.0], [-5.5, 9.526, 0.0], [0.0, 0.0, 23.765]], "sites_fractional": [["Mo", 0.1648, 0.6658, 0.0664], ["S", 0.8325, 0.3335, 0.0008], ["S", 0.8332, 0.3328, 0.1305], ["Mo", 0.3322, 0.9991, 0.0659], ["S", 0.997, 0.6663, 0.0018], ["S", 0.9986, 0.6659, 0.1324], ["Mo", 0.1649, 0.1654, 0.0664], ["S", 0.8308, 0.8316, 0.0018], ["S", 0.8317, 0.8332, 0.1326], ["Mo", 0.3323, 0.4994, 0.0665], ["S", 0.9981, 0.1648, 0.0009], ["S", 0.9987, 0.166, 0.1317], ["Mo", 0.4992, 0.8326, 0.0666], ["S", 0.1655, 0.4989, 0.001], ["S", 0.165, 0.4989, 0.1315], ["Mo", 0.4991, 0.3326, 0.0661], ["S", 0.1648, 0.9983, 0.001], ["S", 0.1665, 0.9995, 0.1317], ["Mo", 0.6652, 0.6658, 0.0673], ["S", 0.3321, 0.3326, 0.0008], ["S", 0.3321, 0.3325, 0.1317], ["Mo", 0.8317, 0.9989, 0.0666], ["S", 0.5001, 0.6667, 0.0017], ["S", 0.4982, 0.6662, 0.1323], ["Mo", 0.6649, 0.1652, 0.0658], ["S", 0.3328, 0.8324, 0.0011], ["S", 0.3321, 0.8332, 0.1316], ["Mo", 0.8317, 0.5, 0.0666], ["S", 0.4986, 0.1661, 0.0004], ["S", 0.4978, 0.1654, 0.1312], ["Mo", 0.9979, 0.8322, 0.0671], ["S", 0.6662, 0.5007, 0.0014], ["S", 0.6647, 0.4986, 0.1322], ["Mo", 0.9992, 0.3318, 0.066], ["S", 0.6655, 0.9983, 0.0009], ["S", 0.6654, 0.9997, 0.1319], ["O", 0.6278, 0.8434, 0.6729], ["Hf", 0.948, 0.1937, 0.6242], ["O", 0.5867, 0.3642, 0.3842], ["O", 0.6785, 0.9637, 0.3432], ["O", 0.3556, 0.6809, 0.4827], ["O", 0.0838, 0.1491, 0.7822], ["Hf", 0.633, 0.7117, 0.7345], ["Ti", 0.057, 0.3082, 0.7632], ["O", 0.8385, 0.9518, 0.4411], ["O", 0.9061, 0.1923, 0.7078], ["Hf", 0.1665, 0.4761, 0.5173], ["O", 0.5136, 0.5344, 0.7793], ["Hf", 0.5082, 0.7226, 0.6098], ["O", 0.4932, 0.757, 0.7716], ["O", 0.8434, 0.5183, 0.4337], ["O", 0.8593, 0.3142, 0.3681], ["Hf", 0.3456, 0.8542, 0.5175], ["Hf", 0.7717, 0.2914, 0.7141], ["Ti", 0.2267, 0.8094, 0.7442], ["Hf", 0.9319, 0.9403, 0.7966], ["O", 0.7829, 0.1142, 0.5633], ["O", 0.5707, 0.5522, 0.4597], ["Hf", 0.9352, 0.7222, 0.7025], ["O", 0.0867, 0.7718, 0.4269], ["O", 0.9192, 0.3963, 0.5216], ["O", 0.7944, 0.7028, 0.776], ["O", 0.2756, 0.4117, 0.373], ["Hf", 0.9854, 0.6583, 0.3509], ["O", 0.6745, 0.1463, 0.7742], ["O", 0.1467, 0.6423, 0.5481], ["Hf", 0.1972, 0.0176, 0.3176], ["O", 0.4024, 0.8981, 0.7061], ["O", 0.665, 0.2886, 0.4852], ["Hf", 0.798, 0.7076, 0.58], ["O", 0.9518, 0.4068, 0.7577], ["O", 0.5453, 0.412, 0.8771], ["O", 0.8428, 0.7319, 0.3859], ["O", 0.6774, 0.2555, 0.2479], ["O", 0.642, 0.3765, 0.7428], ["O", 0.4733, 0.5622, 0.6683], ["Hf", 0.8655, 0.0954, 0.3748], ["O", 0.9034, 0.7614, 0.5045], ["O", 0.1002, 0.0687, 0.4882], ["O", 0.1154, 0.648, 0.8968], ["Hf", 0.7047, 0.3212, 0.3237], ["O", 0.0607, 0.8212, 0.3023], ["Hf", 0.3412, 0.564, 0.799], ["O", 0.243, 0.6845, 0.7897], ["O", 0.8353, 0.4953, 0.8459], ["O", 0.4347, 0.963, 0.4424], ["Hf", 0.9145, 0.1023, 0.503], ["O", 0.5004, 0.0629, 0.5515], ["Hf", 0.2119, 0.1097, 0.7208], ["O", 0.612, 0.4993, 0.5819], ["O", 0.0356, 0.2368, 0.4305], ["O", 0.3155, 0.1302, 0.3846], ["Hf", 0.4438, 0.4151, 0.5303], ["Hf", 0.1333, 0.0231, 0.5816], ["O", 0.6379, 0.0922, 0.6673], ["O", 0.3932, 0.7183, 0.368], ["O", 0.7538, 0.9216, 0.7729], ["O", 0.0018, 0.2272, 0.3174], ["O", 0.3885, 0.2507, 0.4778], ["O", 0.9428, 0.0183, 0.5772], ["O", 0.9559, 0.904, 0.8742], ["O", 0.5776, 0.2617, 0.629], ["O", 0.7343, 0.6584, 0.6689], ["Hf", 0.4876, 0.9226, 0.3629], ["O", 0.381, 0.5551, 0.8792], ["O", 0.2604, 0.9869, 0.7653], ["O", 0.0122, 0.9282, 0.7229], ["Hf", 0.0088, 0.5398, 0.6252], ["O", 0.3402, 0.9292, 0.3081], ["O", 0.8533, 0.3236, 0.6279], ["O", 0.1166, 0.1757, 0.6566], ["O", 0.227, 0.4202, 0.731], ["O", 0.5732, 0.6158, 0.3582], ["O", 0.5662, 0.1367, 0.3605], ["O", 0.883, 0.5743, 0.5706], ["O", 0.2083, 0.1423, 0.2587], ["O", 0.9833, 0.8282, 0.6212], ["O", 0.1235, 0.4207, 0.8273], ["O", 0.1137, 0.4275, 0.6307], ["Hf", 0.2767, 0.386, 0.6456], ["O", 0.0358, 0.7162, 0.7752], ["Hf", 0.9803, 0.8876, 0.4353], ["Hf", 0.6032, 0.9659, 0.7374], ["O", 0.0856, 0.5635, 0.3226], ["Hf", 0.4435, 0.0245, 0.6354], ["O", 0.3807, 0.3008, 0.6955], ["O", 0.7922, 0.5285, 0.3214], ["O", 0.1197, 0.7123, 0.6764], ["O", 0.2072, 0.9129, 0.5373], ["O", 0.4072, 0.8305, 0.5962], ["O", 0.0731, 0.4922, 0.441], ["O", 0.2928, 0.4164, 0.4752], ["O", 0.065, 0.2761, 0.5461], ["Hf", 0.031, 0.5577, 0.8246], ["Hf", 0.9888, 0.6317, 0.4948], ["Hf", 0.6992, 0.2387, 0.5648], ["O", 0.31, 0.2659, 0.5826], ["O", 0.0592, 0.0411, 0.3717], ["Ti", 0.8466, 0.3407, 0.4503], ["Hf", 0.0887, 0.4063, 0.3596], ["O", 0.2647, 0.0336, 0.6484], ["O", 0.6582, 0.766, 0.5589], ["Hf", 0.6715, 0.491, 0.8137], ["Hf", 0.4927, 0.1763, 0.4331], ["Hf", 0.5811, 0.4272, 0.6678], ["O", 0.8527, 0.5125, 0.6805], ["Ti", 0.6864, 0.5557, 0.4006], ["O", 0.7837, 0.1483, 0.4497], ["O", 0.3521, 0.5245, 0.5736], ["Hf", 0.2185, 0.2247, 0.4271], ["Hf", 0.4152, 0.5883, 0.4176], ["H", 0.2772, 0.8372, 0.2925], ["H", 0.6211, 0.6996, 0.3358], ["H", 0.1526, 0.188, 0.259], ["H", 0.7195, 0.277, 0.2111], ["H", 0.4744, 0.4383, 0.8836], ["H", 0.2117, 0.702, 0.9081], ["H", 0.0017, 0.8663, 0.8965], ["H", 0.302, 0.51, 0.9043]]}, "structure_after_r2scan": {"lattice_angstrom": [[11.0, 0.0, 0.0], [-5.5, 9.526, 0.0], [0.0, 0.0, 23.765]], "sites_fractional": [["Mo", 0.1603, 0.5874, 0.0706], ["S", 0.828, 0.2548, 0.0047], ["S", 0.8279, 0.2529, 0.1355], ["Mo", 0.3276, 0.921, 0.07], ["S", 0.9925, 0.5863, 0.0055], ["S", 0.9942, 0.5876, 0.1369], ["Mo", 0.1616, 0.0882, 0.0702], ["S", 0.8286, 0.7542, 0.0044], ["S", 0.8277, 0.7547, 0.136], ["Mo", 0.3285, 0.4214, 0.07], ["S", 0.9951, 0.0881, 0.0044], ["S", 0.9951, 0.0876, 0.1359], ["Mo", 0.4948, 0.7543, 0.0702], ["S", 0.1612, 0.4217, 0.0044], ["S", 0.1617, 0.4207, 0.136], ["Mo", 0.495, 0.2548, 0.0697], ["S", 0.1604, 0.9204, 0.0045], ["S", 0.1618, 0.9217, 0.1361], ["Mo", 0.6616, 0.5877, 0.07], ["S", 0.3281, 0.2547, 0.004], ["S", 0.329, 0.2551, 0.1355], ["Mo", 0.8283, 0.9214, 0.07], ["S", 0.4956, 0.5881, 0.0046], ["S", 0.4948, 0.5877, 0.1358], ["Mo", 0.6606, 0.0868, 0.0699], ["S", 0.3274, 0.7537, 0.0048], ["S", 0.328, 0.7547, 0.136], ["Mo", 0.8273, 0.421, 0.071], ["S", 0.4944, 0.0875, 0.0041], ["S", 0.4939, 0.0875, 0.1354], ["Mo", 0.9944, 0.754, 0.0707], ["S", 0.6627, 0.4215, 0.0043], ["S", 0.66, 0.4216, 0.1358], ["Mo", 0.9952, 0.2541, 0.0701], ["S", 0.6613, 0.9206, 0.0041], ["S", 0.6613, 0.921, 0.1358], ["O", 0.6276, 0.8678, 0.6713], ["Hf", 0.9483, 0.2141, 0.6235], ["O", 0.5872, 0.3848, 0.3824], ["O", 0.6775, 0.9836, 0.3433], ["O", 0.356, 0.7028, 0.4822], ["O", 0.086, 0.1715, 0.7809], ["Hf", 0.6349, 0.7368, 0.7328], ["Ti", 0.0578, 0.3309, 0.7622], ["O", 0.8408, 0.9726, 0.4408], ["O", 0.9083, 0.2144, 0.7069], ["Hf", 0.1676, 0.4974, 0.5182], ["O", 0.5154, 0.5585, 0.7767], ["Hf", 0.5092, 0.7461, 0.6085], ["O", 0.4944, 0.7813, 0.77], ["O", 0.8446, 0.5388, 0.4321], ["O", 0.8602, 0.3368, 0.3671], ["Hf", 0.347, 0.8776, 0.5161], ["Hf", 0.7728, 0.3158, 0.714], ["Ti", 0.2275, 0.8315, 0.7423], ["Hf", 0.9331, 0.9636, 0.7955], ["O", 0.7841, 0.1376, 0.5623], ["O", 0.5706, 0.572, 0.457], ["Hf", 0.9373, 0.7464, 0.7008], ["O", 0.0881, 0.7918, 0.4273], ["O", 0.9196, 0.4162, 0.5213], ["O", 0.7964, 0.7259, 0.775], ["O", 0.2763, 0.4341, 0.3724], ["Hf", 0.9872, 0.6787, 0.3512], ["O", 0.6788, 0.1711, 0.7737], ["O", 0.1455, 0.6647, 0.5467], ["Hf", 0.1975, 0.0415, 0.3161], ["O", 0.4037, 0.9219, 0.7044], ["O", 0.6675, 0.3098, 0.4838], ["Hf", 0.7992, 0.7302, 0.5789], ["O", 0.9596, 0.4361, 0.753], ["O", 0.567, 0.476, 0.8812], ["O", 0.8452, 0.7542, 0.386], ["O", 0.6774, 0.2751, 0.2474], ["O", 0.6433, 0.4006, 0.7425], ["O", 0.474, 0.5861, 0.6667], ["Hf", 0.8658, 0.1131, 0.374], ["O", 0.906, 0.784, 0.5042], ["O", 0.102, 0.0914, 0.4876], ["O", 0.1226, 0.6808, 0.8929], ["Hf", 0.7061, 0.3427, 0.3228], ["O", 0.0627, 0.8438, 0.3042], ["Hf", 0.344, 0.5871, 0.7961], ["O", 0.2429, 0.7023, 0.7847], ["O", 0.8371, 0.5131, 0.8422], ["O", 0.4332, 0.9843, 0.4405], ["Hf", 0.9146, 0.1237, 0.5024], ["O", 0.5049, 0.0865, 0.5499], ["Hf", 0.2135, 0.1327, 0.7201], ["O", 0.6137, 0.5217, 0.5807], ["O", 0.0356, 0.2568, 0.4288], ["O", 0.3183, 0.1542, 0.3826], ["Hf", 0.446, 0.4393, 0.5287], ["Hf", 0.1359, 0.0484, 0.5811], ["O", 0.639, 0.1174, 0.6667], ["O", 0.3943, 0.7416, 0.3676], ["O", 0.7562, 0.9447, 0.7702], ["O", 0.0017, 0.2467, 0.3164], ["O", 0.3903, 0.2741, 0.4764], ["O", 0.9418, 0.0381, 0.5767], ["O", 0.9508, 0.9248, 0.8732], ["O", 0.5781, 0.2848, 0.6279], ["O", 0.7363, 0.6851, 0.6675], ["Hf", 0.4864, 0.9451, 0.361], ["O", 0.3805, 0.5842, 0.8771], ["O", 0.2616, 0.0102, 0.7638], ["O", 0.0133, 0.9513, 0.7218], ["Hf", 0.008, 0.5613, 0.6241], ["O", 0.3442, 0.9566, 0.305], ["O", 0.8552, 0.3459, 0.6278], ["O", 0.1185, 0.1971, 0.6544], ["O", 0.2274, 0.4415, 0.7292], ["O", 0.5724, 0.6386, 0.3559], ["O", 0.5718, 0.1596, 0.361], ["O", 0.8804, 0.5928, 0.5693], ["O", 0.1922, 0.1618, 0.259], ["O", 0.9851, 0.8491, 0.6201], ["O", 0.1236, 0.443, 0.8259], ["O", 0.1173, 0.4529, 0.6274], ["Hf", 0.2789, 0.4091, 0.644], ["O", 0.038, 0.7407, 0.7737], ["Hf", 0.9837, 0.9097, 0.4355], ["Hf", 0.6048, 0.9903, 0.7362], ["O", 0.0866, 0.5844, 0.3223], ["Hf", 0.4447, 0.0478, 0.6339], ["O", 0.382, 0.324, 0.6943], ["O", 0.7929, 0.5511, 0.3218], ["O", 0.1193, 0.7337, 0.6747], ["O", 0.2131, 0.9413, 0.5371], ["O", 0.4088, 0.854, 0.5946], ["O", 0.0719, 0.51, 0.4407], ["O", 0.2923, 0.4383, 0.4743], ["O", 0.0666, 0.2961, 0.5451], ["Hf", 0.0344, 0.5818, 0.8228], ["Hf", 0.9867, 0.6502, 0.4939], ["Hf", 0.7019, 0.2632, 0.5641], ["O", 0.3132, 0.2898, 0.5811], ["O", 0.0616, 0.0619, 0.3717], ["Ti", 0.849, 0.3619, 0.4491], ["Hf", 0.0885, 0.4259, 0.3586], ["O", 0.2659, 0.0569, 0.6476], ["O", 0.6581, 0.787, 0.5575], ["Hf", 0.6781, 0.5224, 0.8131], ["Hf", 0.4938, 0.1982, 0.4324], ["Hf", 0.5839, 0.4502, 0.6673], ["O", 0.8489, 0.5357, 0.6783], ["Ti", 0.6867, 0.5787, 0.3964], ["O", 0.7853, 0.1692, 0.4485], ["O", 0.3545, 0.5471, 0.572], ["Hf", 0.2202, 0.2472, 0.426], ["Hf", 0.4157, 0.6111, 0.417], ["H", 0.2848, 0.8682, 0.286], ["H", 0.6137, 0.7186, 0.331], ["H", 0.136, 0.2069, 0.2632], ["H", 0.7111, 0.2506, 0.2146], ["H", 0.4956, 0.503, 0.8863], ["H", 0.2152, 0.7248, 0.9088], ["H", 0.9902, 0.8862, 0.8987], ["H", 0.3032, 0.5307, 0.9023]]}, "definitions": "The barrier for holes is the channel's valence edge less the insulator's, and that for electrons is the insulator's conduction edge less the channel's. By our own rule, the glass's valence edge passes over one filled level for every 20 anions, which in oxides usually puts it 0.2 to 0.7 eV under the highest, and with nitrogen can put it further. Its conduction edge passes over up to as many empty levels that are spread over fewer than ten atoms.", "run_times": ["r²SCAN and HSE06 on the channel in our DFT code, 2 runs (3 to 12 atoms): 8 to 30 s each on 16 vCPUs (AMD EPYC, Intel Xeon).", "melt, quench and vibrations of the glass with PET-MAD, 6 runs (99 atoms): 1,401 to 1,451 s each on 4 vCPUs (AMD EPYC).", "r²SCAN relaxation of the glass in our DFT code, 6 runs (99 atoms): 182 to 562 s each on 16 vCPUs (AMD EPYC).", "levels of the glass in our DFT code, once with HSE06 and twice with dielectric-dependent PBE0, 6 runs (99 atoms): 435 to 839 s each on 16 vCPUs (AMD EPYC, Intel Xeon).", "melt and quench of the film with PET-MAD, 16 runs (123 atoms): 1,902 to 2,553 s each on 4 vCPUs (AMD EPYC).", "relaxation of the sheet on the film with PET-MAD and D3, 16 runs (159 atoms): 427 to 635 s each on 4 vCPUs (AMD EPYC).", "r²SCAN+rVV10 relaxation of the stack in our DFT code, 16 runs (159 atoms): 98 to 175 s each on 16 vCPUs (AMD EPYC, Intel Xeon)."]}